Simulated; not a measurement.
{"formula": "HgCdSe2", "space_group": "Pmn2_1", "property": "Bader charges", "method": {"name": "r²SCAN+rVV10, with Bader's analysis of the density", "program": "our DFT code", "known_error": "In our tests on over 100 crystals, our DFT code's and VASP's mean charges of an element differed by 0.01 e in the median, and by about 0.3 e at most, in perchlorates, where our DFT code's match a calculation with all the electrons."}, "notes": ["Sites are numbered by element in the order of the structure's list, and are given only where an element's atoms differ by 0.05 e or more.", "A Bader charge is not an oxidation state: in a salt it's usually smaller, and in an alloy it also counts how the atoms share the space.", "Our own script averages the atoms' charges, and gives any maximum of the density on a bond between two like atoms of a non-metal or metalloid to those atoms.", "The values leave out spin–orbit coupling.", "The remaining notes are on the crystal's structure and ground state.", "The ground state's two gaps alone don't show whether spin–orbit coupling has inverted the bands."], "caution": "The crystal's structure or ground state is in some doubt; see the notes after the results.", "values": {"mean_charges_e": {"Hg": 0.44, "Cd": 0.81, "Se": -0.63}, "charges_of_unlike_sites_e": {"Se1": -0.54, "Se2": -0.72}, "mean_basin_volumes_Å3": {"Hg": 27.2, "Cd": 22.2, "Se": 32.7}}, "structure": {"cell": {"a": 4.334, "b": 7.478, "c": 7.086}, "sites": [["Hg", "2a", 0, 0.085, 0], ["Cd", "2a", 0, 0.4171, 0.4987], ["Se", "2a", 0, 0.0841, 0.6236], ["Se", "2a", 0, 0.4206, 0.1254]], "relaxed_in": "r²SCAN+rVV10", "starting_structure": "a calculated one from the Alexandria database"}, "ground_state": {"method": "r²SCAN+rVV10", "program": "our DFT code", "energy_above_hull_meV_per_atom": 18, "magnetic_order": "none"}, "notes_on_the_results": {"notes": ["The remaining notes are on the crystal's structure and ground state.", "In r²SCAN+rVV10, a gap as narrow as this crystal's is often half the real one, or less."]}, "run_times": {"this_property": ["Our DFT code, r²SCAN+rVV10 single point with Bader charges (8 atoms, 168 k-points): 38 s on 4 vCPUs (AMD EPYC)."]}}